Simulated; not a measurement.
{"formula": "Y8NSe3S3", "space_group": "R-3m", "property": "orbital make-up of the electronic states", "method": {"name": "r²SCAN, with Löwdin's projections of the states", "program": "our DFT code", "known_error": "In our tests on 61 crystals, our DFT code and VASP agreed within 0.05 eV on a centre and 1 point on a share nine times in ten, but another choice of orbitals often changes a share by 10 to 60% of itself, and typically moves a centre by 0.1 eV, or by 0.3 for an early metal's d and 0.7 for a metal's p."}, "notes": ["Our DFT code projects the states on free atoms' orbitals, made orthogonal by Löwdin's method, and our own script averages over energy, so counts and shares are approximate.", "A shell's centre is the mean energy of the middle 80% of its filled states, over all its element's atoms, and its marks are the means around their 10% and 90% points. Its count includes its share of the bonds, so a formally empty shell has one too.", "What a shell has below the lowest energy that is counted, as in the 2s bands of N, O and F, is left out, so its count can be short.", "Energies are from the Fermi level, and states are counted down to −12 eV. A shell may have gaps between its marks, so its centre is a mean and needn't be a level. Weight in a distant band can pull a mark far out, and the centre too.", "Densities of states are of both spins, and are converged to about 5%, except beside narrow peaks and in dips. Those at the Fermi level are averaged over about 0.1 eV, so beside a steep edge they take in its tail.", "The rest of the states lies in shells that aren't named, such as most elements' outer s, or in no orbital, as between the atoms. Most metals' empty p shells aren't projected on, so their neighbours' counts and shares take in part of that weight.", "The d shell of Y is wide enough to take in part of the neighbours' states, so its weight in the filled states and at the Fermi level can be too high.", "These states are calculated without spin–orbit coupling, which would split Se 4p."], "structure": {"cell": {"a": 7.804, "c": 19.594}, "sites": [["Y", "6c", 0, 0, 0.2585], ["Y", "18h", 0.1525, 0.8475, 0.0707], ["N", "3a", 0, 0, 0], ["Se", "9d", 0.5, 0, 0.5], ["S", "9e", 0.5, 0, 0]], "relaxed_in": "r²SCAN", "starting_structure": "a calculated one from the Alexandria database"}, "values": {"filled_shells": {"Y 4d": {"electrons_per_atom": 2.0, "centre_eV": -2.92, "lower_mark_eV": -6.0, "upper_mark_eV": -0.3}, "N 2p": {"electrons_per_atom": 4.1, "centre_eV": -4.02, "lower_mark_eV": -4.3, "upper_mark_eV": -3.9}, "Se 4p": {"electrons_per_atom": 4.6, "centre_eV": -4.86, "lower_mark_eV": -6.1, "upper_mark_eV": -3.9}, "S 3p": {"electrons_per_atom": 4.6, "centre_eV": -5.52, "lower_mark_eV": -6.4, "upper_mark_eV": -4.5}}, "states_at_the_fermi_level_per_eV_per_atom": 0.31, "mean_states_per_eV_per_atom_in_ranges_from_the_fermi_level": {"−1.5 to 0 eV": 0.39, "−0.3 to 0 eV": 0.41, "0 to 0.3 eV": 0.19, "0 to 1.5 eV": 0.49}, "shares_at_the_fermi_level_percent": {"Y 4d": 86, "S 3p": 3, "Se 4p": 3, "N 2p": 1, "the rest": 7}, "states_at_the_fermi_level_per_eV_per_atom_of_its_element": {"Y 4d": 0.49, "N 2p": 0.025, "Se 4p": 0.046, "S 3p": 0.046}}, "ground_state": {"method": "r²SCAN", "program": "our DFT code", "energy_above_hull_meV_per_atom": 49, "magnetic_order": "none"}, "notes_on_the_results": {"notes": ["Within 1.5 eV of the Fermi level the density of states, per eV and atom and averaged over about 0.1 eV, is highest (0.82) at +1.30 eV. Within 1.5 eV of the Fermi level it is lowest (0.11) at the lower end of that range."]}, "run_times": {"this_property": ["Our DFT code, r²SCAN single point with density of states (15 atoms, 6×6×6 k-mesh, 11×11×11 k-mesh for the density of states): 32 s on 16 vCPUs (AMD EPYC)."]}}